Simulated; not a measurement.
{"formula": "MgHg4S5", "space_group": "I-4m2", "property": "point defect", "of": {"defect": "Hg vacancy", "site": ["Hg", "4e", 0, 0, 0.1988]}, "method": {"name": "r²SCAN+rVV10 supercell at one k-point, searched from several starting structures in PBEsol, corrected for its size, and set against HSE06's band edges", "program": "VASP 6.6.1, with our DFT code for the band edges and the permittivity, and pydefect 0.10.1 for the correction", "known_error": "This sort of defect wasn't checked systematically, but donors' levels deeper than 0.1 eV were 0.4 eV from measured ones on average, and anion vacancies' 0.6 eV; formation energies were 0.5 eV off for Schottky and Frenkel pairs, nearly all in halides, and a like calculation of neutral oxygen vacancies was 0.8 eV off."}, "caution": "Some of these results are doubtful; see the notes after them.", "values": {"host_band_gap_eV": 0.96, "stable_charges": [4, 2, -2], "further_charges_may_be_stable": true, "transition_levels": [{"charges": "+4/+2", "above_valence_band_eV": 0.28, "below_conduction_band_eV": 0.68}, {"charges": "+2/-2", "above_valence_band_eV": 0.58, "below_conduction_band_eV": 0.38}], "formation_energy_with_fermi_level_at_valence_band_top_eV": {"+4": -0.18, "+3": 0.36, "+2": 0.39, "+1": 1.32, "0": 1.55, "-2": 2.71}, "formation_energy_with_fermi_level_in_mid_gap_eV": 1.35, "growth_for_these_energies": {"favours_the_defect": "most", "chemical_potentials_from_elements_at_0_K_eV": {"Hg": -0.47}, "in_equilibrium_with": ["the phases into which the crystal would decompose, in its place", "solid HgS from the Materials Project", "solid MgS from the Materials Project", "solid MgS₂ (structure by analogy)"]}, "opposite_growth": {"chemical_potentials_from_elements_at_0_K_eV": {"Hg": 0.0}, "in_equilibrium_with": ["the phases into which the crystal would decompose, in its place", "elemental Hg"], "adds_to_formation_energy_eV": 0.47}, "capture_of_a_carrier": {"charge_before": 3, "captures": "hole", "zero_phonon_line_eV": 0.54, "relaxation_energy_eV": 0.99, "mean_phonon_energy_meV": null, "huang_rhys_factor": null, "classical_barrier_to_nonradiative_capture_eV": null, "emission_peak_if_radiative_eV": null, "emission_width_at_300_K_eV": null}}, "structure": {"cell": {"a": 4.144, "c": 29.047}, "sites": [["Mg", "2a", 0, 0, 0], ["Hg", "4e", 0, 0, 0.1988], ["Hg", "4e", 0, 0, 0.4037], ["S", "2c", 0, 0.5, 0.25], ["S", "4f", 0, 0.5, 0.0448], ["S", "4f", 0, 0.5, 0.6476]], "relaxed_in": "r²SCAN+rVV10", "starting_structure": "a calculated one, made by putting other elements into a structure from the Materials Project or the Crystallography Open Database and relaxing it with the learned potential PET-OMat"}, "ground_state": {"method": "r²SCAN+rVV10", "program": "our DFT code", "energy_above_hull_meV_per_atom": 50, "magnetic_order": "none"}, "notes_on_the_results": {"notes": ["Charges from +4 to −2 were calculated, in a supercell of 90 atoms whose images lie 12.4 Å apart. There, at one mean-value k-point, away from Γ, VASP relaxed 32 defect structures with PBEsol, and then, with r²SCAN+rVV10, the best at each charge that the defect held. A relaxation stops, often at its first step in the second functional, once it is predicted to gain under 4 meV more in the first or 8 meV in the second, and that gain is counted. One that runs out of steps may have up to 50 meV left. The size correction (after Kumagai and Oba) uses a static permittivity taken as 13.9 to 17.4 by axis. In our DFT code's perturbation theory with r²SCAN a polar vibration is too near zero in frequency to fix the permittivity, and that vibration is taken as real and very soft. That functional gives this crystal a direct gap of only 0.41 eV, so the permittivity is a rough one, from a coarse k-mesh that avoids the points of high symmetry. Of two sites it is on the one that is lowest at a charge of −2, by 0.19 eV in PBEsol. Its other charges were started only there, and on another site its levels may differ.", "Aligned by the mean electrostatic potential, HSE06's valence-band top lies 0.34 eV below r²SCAN+rVV10's, and its conduction-band bottom 0.25 eV above r²SCAN+rVV10's, whose gap is 0.36 eV with the supercell's settings. These values leave out spin–orbit coupling, which narrows the ground state's gap by 0.06 eV. Unless it is said below, a deep level stays put while those edges move, so its depth changes by that edge's shift.", "The level (+4/+2) takes more than one electron at once (negative U), and there the charge +3 lies 0.26 eV higher. The level (+2/−2) is where those two charges cross, but the charge −1 may be stable between them, since its hole might trap itself in so polar a crystal, and no distortion that would trap it was calculated. Whatever that state's energy, the charges 0 and −2 cross 0.58 eV above the valence-band top and 0.38 eV below the conduction-band bottom. The charge of +2 may not be stable at all, since the state at a charge of −1 may lie lower.", "At a charge of −2, its 4 nearest S (at first 2.55 Å away) move about 0.35 Å inwards. At a charge of +2, one S atom nearby moves 2.4 Å, into the empty site, and then has 2 S at 2.04 to 2.09 Å. At a charge of +4, one S atom nearby moves 2.3 Å, into the empty site, and then has 2 S at 1.98 to 2.10 Å, while one other S atom moves 2.1 Å towards the site, and 4 atoms have between them formed 3 S–S bonds of 1.98 to 2.11 Å.", "At a charge of 0 it or the atoms near it can rearrange, but the best such structure that was found misses being stable by 0.00 eV where it comes nearest: one S atom nearby moves 1.0 Å towards the site, and then has 1 S at 2.08 Å, while one other S atom moves 1.0 Å towards the site.", "These energies put the crystal 50 meV per atom above its competing phases of other formulas, so it is taken as level with them, which narrows the chemical potentials' range or fixes them.", "At a charge of +3 the defect can capture a hole from the valence-band top, which frees 0.54 eV. The atoms then rearrange, by 34.5 amu^½ Å in mass-weighted distance, and give 0.99 eV to phonons, which is more than that, so it gives off no light. Of that relaxation, 0.09 eV is the correction for the cell's size, mostly for the ions' polarisation beyond it. The motion and its forces are only those within the cell. An atom moves by 1.5 Å or more, so that distance is too long if a like site lies nearer. By the forces that set off that motion, the phonons' mean energy is 9 meV, and so the Huang–Rhys factor is 115. The two states' parabolas cross 0.05 eV up, which is the classical barrier to capture without light. Any error in HSE06's gap passes into these energies. This capture is at the level (+4/+3), 0.54 eV above the valence-band top and 0.42 eV below the conduction-band bottom. That isn't among the levels above, since the state at a charge of +3 misses being stable by 0.26 eV where it comes nearest. In that state, with one unpaired electron and 40% of the atoms' spin on one S, one S atom nearby moves 2.6 Å, into the empty site, and then has 2 S at 2.00 to 2.06 Å. One pair of parabolas doesn't describe so long a move, so the phonons' energy, the Huang–Rhys factor and the barrier can't be trusted. In our tests in GaN, this method's emission peaks were 0.15 to 0.9 eV too low.", "At a charge of 0 or above, the vacancy's holes can bond the anions around it in many ways. So further starting structures brought those anions together, or moved one towards the empty site. The most promising new structures, if any, were also relaxed in r²SCAN+rVV10, and count where it finds them clearly lower. A still lower one isn't ruled out. That near the valence-band top, and at so high a charge, (+4/+2) may not lie in the gap at all, given the error of the correction for the cell's size.", "These further numbers aren't settled. With a calculated band mass of 0.68 free-electron masses, a hydrogen-like model would bind the hole at a charge of −1 by roughly 0.14 eV.", "With the Fermi level less than 0.04 eV above the valence-band top its energy is below zero, so it would form until it had pushed the Fermi level back.", "The level (+4/+2) lies inside r²SCAN's own valence band, and would leave the gap if it moved with that edge to HSE06's. Only the nearest neighbours are listed, so longer bonds may be left out.", "The remaining notes are on the crystal's structure and ground state.", "In r²SCAN+rVV10, a gap as narrow as this crystal's is often half the real one, or less."]}, "run_times": {"this_property": ["Our DFT code, r²SCAN single point, 2 runs (10 atoms): 4 s (49 k-points) and 10 s (243 k-points) on 4 vCPUs (AMD EPYC 9R45).", "Our DFT code, r²SCAN single point with band energies, 3 runs (10 atoms): from 8 s (128 k-points, bands at 3 k-points) to 31 s (128 k-points, bands at 74 k-points) on 4 vCPUs, summing to 49 s.", "Our DFT code, HSE06 single point (10 atoms, 81 k-points): 61 s on 16 vCPUs (AMD EPYC).", "Our DFT code, r²SCAN DFPT permittivity and Born charges with their ground state (10 atoms, 49 k-points): 2.2 min on 16 vCPUs (AMD EPYC).", "Our DFT code, r²SCAN DFPT Γ-point phonons with their ground state (10 atoms, 49 k-points): 12 min on 16 vCPUs (AMD EPYC).", "pydefect, finite-size charge corrections, 31 runs: 2 to 3 s each on 4 vCPUs, summing to 78 s.", "Its runs, timed or not, include those on the perfect crystal, and any on an element, but not those behind its hull of competing phases."]}}